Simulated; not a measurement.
{"formula": "Sc2Ti2O7", "space_group": "C2/m", "property": "band gap", "method": {"name": "HSE06, without phonons or spin–orbit coupling, but for the values that name the coupling", "program": "dft", "known_error": "In our tests on 35 oxides of early transition metals to which it gave over 4 eV, HSE06's gap was always wider than the measured one, mostly an edge of absorption, by 1.0 eV on average."}, "notes": ["HSE06's band edges were sought on its k-mesh, at points where the ground state's bands lie at or near their edges, and where its own levels pointed to a narrower gap. So a place that symmetry doesn't fix is usually taken from those bands, and is only rough.", "Coordinates of k are in the reciprocal axes of the conventional cell."], "values": {"band_gap_eV": 5.44, "gap_type": "indirect", "valence_top_at": "zone-boundary point k = (0, 1, 0.5)", "conduction_bottom_at": "near k = (0.07, 0, −0.34)", "least_direct_gap_eV": 5.57, "least_direct_gap_at": "zone-boundary point k = (0, 1, 0.5)", "band_gap_with_spin_orbit_eV": 5.44}, "structure": {"cell": {"a": 6.365, "b": 8.891, "c": 5.171, "beta": 100.38}, "sites": [["Sc", "4g", 0, 0.3126, 0], ["Ti", "4i", 0.2541, 0, 0.395], ["O", "2c", 0, 0, 0.5], ["O", "4i", 0.4318, 0, 0.7314], ["O", "8j", 0.2288, 0.1724, 0.1996]], "relaxed_in": "r²SCAN", "starting_structure": "a calculated one from the Materials Project"}, "ground_state": {"method": "r²SCAN", "program": "dft", "energy_above_hull_meV_per_atom": 10, "band_gap_eV": 4.19, "magnetic_order": "none"}, "notes_on_the_results": {"notes": ["Spin–orbit coupling doesn't change the gap in r²SCAN on this structure, and so is taken not to change HSE06's."]}, "run_times": {"this_property": ["HSE06 single point with band energies (11 atoms, 36 k-points, bands at 7 k-points): 61 s on 16 vCPUs (AMD EPYC).", "r²SCAN+SOC single point with band energies (11 atoms, 75 k-points, with a search for the band edges): 2.1 min on 16 vCPUs (AMD EPYC).", "Together these used 50 vCPU-minutes.", "Of these, the runs added for a study of the band edges with spin–orbit coupling used 34 vCPU-minutes."]}}